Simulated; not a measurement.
{"formula": "Sr2NH", "space_group": "R-3m", "property": "lattice thermal conductivity", "of": {"temperature_K": 300}, "method": {"name": "the phonons' Boltzmann equation with three-phonon, four-phonon and isotope scattering, and wave-like tunnelling between branches, on forces from r²SCAN", "program": "The DFT code, phono3py 4.13 and FourPhonon 1.3, with our own scripts for the force constants", "known_error": "In our test of r²SCAN near 300 K on 44 crystals that are bonded in three dimensions, it lay typically 13% above single crystals' measured values and 50% above polycrystals', and one in ten was off by a factor of 2. None of those was a metal or a magnet, or held hydrogen."}, "notes": ["The crystal is taken as perfectly ordered, and any mixing of its elements on one kind of site, as in a solid solution, would usually lower the conductivity, and greatly if their masses differ widely.", "The conductivity is a mean over directions, for the perfect lattice as it is at 0 K, whether or not that survives to this temperature.", "The force constants were fitted to the forces in 108 randomly displaced supercells, with Born charges found by perturbation theory with r²SCAN.", "The strongest bonds set the cubic forces' share, which says little of a loosely held atom.", "The carriers' medians are weighted by the heat that each mode carries, and that of the free path needn't be the product of the other two. These medians follow whichever modes still carry the heat, so more scattering can raise them.", "The carriers' speed along a direction is only its part that way, and the figures that name no direction are of the mean.", "Branches are counted from the lowest at each wavevector.", "The phonons' mesh has 3,249 wavevectors, and a listed mode's share of the heat is that of all its equivalent wavevectors together. The modes nearest Γ also stand for the longer waves that the mesh misses, so their shares, and those of the lowest frequencies, depend on the mesh.", "Tunnelling between branches is in the conductivity, and is left out of the shares of the heat and of the medians.", "Hydrogen's zero-point motion is large, and its effect on the force constants is left out. In our test, r²SCAN gave LiH 1.5 times its measured conductivity, and NaH 3 times a pressed pellet's.", "Wavevectors q are in the reciprocal axes of the conventional cell.", "The remaining notes are on the crystal's structure and ground state.", "The gap in r²SCAN is typically 20 to 30% too narrow, by our tests."], "values": {"conductivity_W_per_m_K": 7.3, "conductivity_by_axis_W_per_m_K": {"a": 8.8, "b": 8.8, "c": 4.2}, "isotopically_pure_conductivity_W_per_m_K": 7.3, "conductivity_in_100_nm_grains_W_per_m_K": 4.6, "conductivity_by_axis_within_one_100_nm_grain_W_per_m_K": {"a": 6.1, "b": 6.1, "c": 1.8}, "frequency_below_which_heat_is_carried_in_100_nm_grains_cm-1": {"50%": 80, "90%": 156}, "percent_of_heat_by_the_lowest_three_branches_in_100_nm_grains": 76, "lattice_thermal_diffusivity_mm2_per_s": 4.3, "isochoric_heat_capacity_MJ_per_m3_K": 1.7, "heat_carriers": {"median_free_path_nm": 37, "median_speed_km_per_s": 2.5, "median_lifetime_ps": 13, "percent_of_heat_capacity_that_carries_half_the_heat": 1.8}, "heat_carriers_along_the_best_direction": {"median_speed_km_per_s": 2.0, "median_lifetime_ps": 10.0, "percent_of_heat_capacity_that_carries_half_the_heat": 1.7}, "heat_carriers_along_the_worst_direction": {"median_speed_km_per_s": 2.0, "median_lifetime_ps": 60, "percent_of_heat_capacity_that_carries_half_the_heat": 0.13}, "frequency_below_which_heat_is_carried_cm-1": {"50%": 58, "90%": 134}, "percent_of_heat_by_frequency_cm-1": {"0 to 20": 5, "20 to 40": 29, "40 to 60": 18, "60 to 80": 14, "80 to 100": 14, "100 to 120": 7, "120 to 140": 6, "140 to 160": 3, "160 to 180": 1, "180 to 200": 1, "over 200": 5}, "percent_of_heat_by_branch": {"1": 26, "2": 28, "3": 30, "4": 7, "5": 3, "6": 1, "7 to 12": 5}, "modes_that_carry_the_most_heat": [{"branch": 3, "at": "q = (1/19, 0, 0)", "equivalent_wavevectors": 6, "frequency_cm-1": 28, "speed_km_per_s": 5.2, "lifetime_ps": 76, "percent_of_heat": 4.7}, {"branch": 3, "at": "q = (0, 0, 1/3)", "equivalent_wavevectors": 2, "frequency_cm-1": 23, "speed_km_per_s": 3.9, "lifetime_ps": 220, "percent_of_heat": 3.2}, {"branch": 1, "at": "q = (1/19, 0, 1/3)", "equivalent_wavevectors": 6, "frequency_cm-1": 22, "speed_km_per_s": 2.6, "lifetime_ps": 190, "percent_of_heat": 2.9}, {"branch": 2, "at": "q = (1/19, 0, 1/3)", "equivalent_wavevectors": 6, "frequency_cm-1": 22, "speed_km_per_s": 2.8, "lifetime_ps": 140, "percent_of_heat": 2.4}, {"branch": 3, "at": "q = (0, 1/19, 1/3)", "equivalent_wavevectors": 6, "frequency_cm-1": 34, "speed_km_per_s": 4.4, "lifetime_ps": 55, "percent_of_heat": 2.3}, {"branch": 2, "at": "q = (0, 1/19, 1/3)", "equivalent_wavevectors": 6, "frequency_cm-1": 22, "speed_km_per_s": 2.7, "lifetime_ps": 130, "percent_of_heat": 2.1}, {"branch": 2, "at": "q = (1/19, 0, 0)", "equivalent_wavevectors": 6, "frequency_cm-1": 17, "speed_km_per_s": 3.1, "lifetime_ps": 90, "percent_of_heat": 2.0}, {"branch": 3, "at": "q = (1/19, 1/19, 1/3)", "equivalent_wavevectors": 12, "frequency_cm-1": 51, "speed_km_per_s": 4.6, "lifetime_ps": 18, "percent_of_heat": 1.3}], "heat_capacity_weighted_anharmonic_linewidth_percent_of_frequency": 3.8, "cubic_forces_at_classical_thermal_displacements_percent_of_harmonic": 17, "four_phonon_percent_of_heat_carrying_phonons_scattering": 6, "tunnelling_percent_of_conductivity": 2}, "structure": {"cell": {"a": 3.806, "c": 18.932}, "sites": [["Sr", "6c", 0, 0, 0.2615], ["N", "3a", 0, 0, 0], ["H", "3b", 0, 0, 0.5]], "relaxed_in": "r²SCAN", "starting_structure": "a calculated one from the Materials Project"}, "ground_state": {"method": "r²SCAN", "program": "dft", "energy_above_hull_meV_per_atom": 0, "magnetic_order": "none"}, "notes_on_the_results": {"notes": ["The conductivity would be 7% higher without four-phonon scattering, and 2% lower in the relaxation-time approximation.", "Our own correction for the longest sound waves, which phono3py's mesh samples poorly, gives 10% of the conductivity.", "The grains' walls are taken to scatter every phonon. The conductivity in grains includes 0.16 W/(m K) of tunnelling, which was calculated again with the walls' scattering added to the modes' widths. The values by axis within one grain include tunnelling.", "By the fitted force constants, the lowest optical mode at Γ is 107 cm⁻¹, moving the atoms mostly perpendicular to c, with 100% of its kinetic energy on Sr; and the lowest mode of the waves that double the cell, at q = (0, 0, 3/2), is 41 cm⁻¹, moving the atoms mostly perpendicular to c, with 95% of its kinetic energy on Sr. A mode can be low because its atoms are heavy, so these shares needn't show which atom is held most loosely.", "A separate calculation of its harmonic spectrum, by frozen waves, found no imaginary mode at its own wavevectors."]}, "run_times": {"this_property": ["Drawing of randomly displaced supercells: 1 s on 4 vCPUs (Intel Xeon).", "r²SCAN single point, 110 runs: from 5 s (16 atoms, 2×2×2 k-mesh) to 19 s (32 atoms, 12 k-points) on 4 vCPUs (AMD EPYC), summing to 19 min.", "r²SCAN single point, 2 runs (32 atoms, 18 k-points): 9 to 13 s each on 16 vCPUs (AMD EPYC).", "r²SCAN DFPT permittivity and Born charges with their ground state (4 atoms, 196 k-points, further k-points of its own for the field's response): 14 s on 4 vCPUs (AMD EPYC).", "phono3py and FourPhonon, phonon Boltzmann transport with three-phonon scattering and randomly sampled four-phonon processes, after a fit of force constants to given forces (4 atoms, 3,249 three-phonon q-points): 2.6 min on 16 vCPUs (AMD EPYC).", "Together these used 2.1 vCPU-hours."]}}